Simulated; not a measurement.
{"formula": "Ba2Co3F10", "space_group": "C2/m", "property": "band gap", "method": {"name": "HSE06, without phonons or spin–orbit coupling", "program": "dft", "known_error": "In our tests on 44 magnetic insulators of 3d metals, HSE06 missed the measured gap, mostly an edge of absorption, by 0.7 eV on average, and was usually too wide."}, "notes": ["Whether the gap is direct is judged in the zone of the magnetic cell, which is twice as large as the crystal's primitive cell and folds its bands.", "Excitations within a partly filled d shell can absorb light far below this gap.", "The remaining notes are on the crystal's structure and ground state.", "r²SCAN+U can choose the wrong magnetic order, or give one to a crystal that really has none."], "values": {"band_gap_eV": 4.99, "gap_type": "direct", "least_direct_gap_eV": 4.99, "sizes_of_the_largest_moments_within_atomic_spheres_μB": {"Co": 2.64}}, "structure": {"cell": {"a": 18.703, "b": 6.064, "c": 7.803, "beta": 111.41}, "sites": [["Ba", "4i", 0.1144, 0, 0.7189], ["Ba", "4i", 0.2197, 0, 0.3142], ["Co", "4g", 0, 0.2437, 0], ["Co", "4i", 0.3232, 0, 0.978], ["Co", "4i", 0.4248, 0, 0.5428], ["F", "4e", 0.25, 0.25, 0], ["F", "4h", 0, 0.2728, 0.5], ["F", "4i", 0.0148, 0, 0.1867], ["F", "4i", 0.2615, 0, 0.7117], ["F", "4i", 0.3637, 0, 0.2559], ["F", "4i", 0.483, 0, 0.818], ["F", "8j", 0.1127, 0.2353, 0.0302], ["F", "8j", 0.1496, 0.2581, 0.4728]], "relaxed_in": "r²SCAN+U (U = 2.3 eV on Co)", "starting_structure": "a calculated one from the Alexandria database"}, "ground_state": {"method": "r²SCAN+U", "program": "dft", "energy_above_hull_meV_per_atom": 0, "band_gap_eV": 3.86, "magnetic_order": "antiferromagnetic"}, "run_times": {"this_property": ["HSE06 single point with band energies (60 atoms, 9 k-points, bands at 1 k-point, spin-polarised): 99 s on 32 vCPUs (AMD EPYC)."]}}